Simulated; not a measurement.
{"formula": "Ca4MgAl2Si3O14", "space_group": "P1", "property": "spin–orbit splittings at the band edges", "method": {"name": "r²SCAN with spin–orbit coupling", "program": "dft", "known_error": "In our tests on 11 semiconductors with no atom heavier than tellurium, r²SCAN's split-off energies were typically 5% under the measured ones (in Carrier and Wei, arXiv:cond-mat/0403409), while its gaps are usually too narrow, and its spin splittings have had only one test against measurement (Sakano et al., arXiv:1205.3005)."}, "notes": ["The bands, and so the gap, were made self-consistent with spin–orbit coupling, with no atom moved.", "Coordinates of k are in the reciprocal axes of the conventional cell.", "The remaining notes are on the crystal's structure and ground state.", "The gap in r²SCAN is typically 20 to 30% too narrow, by our tests."], "values": {"r²SCAN_gap_without_the_coupling_eV": 5.01, "r²SCAN_gap_with_the_coupling_eV": 5.01, "valence_top_at": "zone-boundary point k = (0.5, 0, 0)", "conduction_bottom_at": "Γ", "valence_spin_splitting_meV": 0, "valence_spin_splitting_coefficient_α_eV_Å": "under 0.05", "conduction_spin_splitting_meV": 0, "conduction_spin_splitting_coefficient_α_eV_Å": "under 0.05"}, "structure": {"cell": {"a": 5.023, "b": 7.742, "c": 7.777, "alpha": 90.12, "beta": 89.68, "gamma": 89.62}, "sites": [["Ca", "1a", 0, 0, 0], ["Ca", "1a", 0.0238, 0.3421, 0.332], ["Ca", "1a", 0.0233, 0.849, 0.5247], ["Ca", "1a", 0.0347, 0.5292, 0.8442], ["Mg", "1a", 0.5222, 0.1776, 0.6641], ["Al", "1a", 0.5291, 0.6765, 0.1741], ["Al", "1a", 0.5688, 0.8137, 0.8133], ["Si", "1a", 0.4626, 0.0313, 0.3042], ["Si", "1a", 0.4741, 0.3224, 0.0303], ["Si", "1a", 0.585, 0.5349, 0.5222], ["O", "1a", 0.2275, 0.8096, 0.8139], ["O", "1a", 0.266, 0.5389, 0.5169], ["O", "1a", 0.3056, 0.0904, 0.477], ["O", "1a", 0.3316, 0.2924, 0.8483], ["O", "1a", 0.3312, 0.4989, 0.1093], ["O", "1a", 0.3242, 0.8483, 0.2467], ["O", "1a", 0.3469, 0.168, 0.1556], ["O", "1a", 0.7083, 0.6628, 0.6683], ["O", "1a", 0.7283, 0.6058, 0.3442], ["O", "1a", 0.7257, 0.7455, 0.0046], ["O", "1a", 0.7294, 0.3513, 0.5545], ["O", "1a", 0.7383, 0.9995, 0.7567], ["O", "1a", 0.7804, 0.0276, 0.3053], ["O", "1a", 0.792, 0.3239, 0.039]], "relaxed_in": "r²SCAN", "starting_structure": "a calculated one from the Materials Project"}, "ground_state": {"method": "r²SCAN", "program": "dft", "energy_above_hull_meV_per_atom": 35, "magnetic_order": "none"}, "notes_on_the_results": {"notes": ["Without the coupling, neither edge is a threefold level that lies clear of the other bands, so no split-off energy is given.", "Spins at the valence edge: the band's two branches lie within 1 meV of each other. Near the zone-boundary point k = (0.5, 0, 0) they have no splitting that is linear in k, or one with a coefficient under 0.05 eV Å. The fit gives about 0.008, which is too small to be resolved here.", "Spins at the conduction edge: the band's two branches lie within 1 meV of each other. Near Γ they have no splitting that is linear in k, or one with a coefficient under 0.05 eV Å."]}, "run_times": {"this_property": ["r²SCAN+SOC single point with band energies (24 atoms, 36 k-points, with a search for the band edges over many further k-points): 1.8 min on 16 vCPUs (AMD EPYC)."]}}